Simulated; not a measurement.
{"formula": "FeTeCl7", "space_group": "P1", "property": "band gap", "method": {"name": "HSE06, without phonons or spin–orbit coupling, but for the values that name the coupling", "program": "dft", "known_error": "In our tests on 44 magnetic insulators of 3d metals, HSE06 missed the measured gap, mostly an edge of absorption, by 0.7 eV on average, and was usually too wide."}, "notes": ["The least direct gap is taken within one spin.", "Excitations within a partly filled d shell can absorb light far below this gap.", "That is with the moments along c, and is only an estimate, since a magnet's band edges may be other states in the two methods.", "Coordinates of k are in the reciprocal axes of the conventional cell.", "The remaining notes are on the crystal's structure and ground state.", "r²SCAN+U+rVV10 can choose the wrong magnetic order, or give one to a crystal that really has none."], "structure": {"cell": {"a": 6.449, "b": 8.289, "c": 9.815, "alpha": 85.28, "beta": 77.41, "gamma": 82.4}, "sites": [["Fe", "1a", 0, 0, 0], ["Fe", "1a", 0.2566, 0.4247, 0.4519], ["Te", "1a", 0.4471, 0.3824, 0.9737], ["Te", "1a", 0.6939, 0.8104, 0.4305], ["Cl", "1a", 0.0522, 0.6413, 0.5495], ["Cl", "1a", 0.1559, 0.3737, 0.258], ["Cl", "1a", 0.1544, 0.505, 0.8849], ["Cl", "1a", 0.2255, 0.2166, 0.5987], ["Cl", "1a", 0.3394, 0.0535, 0.9458], ["Cl", "1a", 0.4218, 0.9254, 0.3173], ["Cl", "1a", 0.4807, 0.7998, 0.6539], ["Cl", "1a", 0.5603, 0.6264, 0.0148], ["Cl", "1a", 0.5954, 0.4788, 0.3931], ["Cl", "1a", 0.6764, 0.3549, 0.7568], ["Cl", "1a", 0.7948, 0.2138, 0.1007], ["Cl", "1a", 0.8185, 0.054, 0.4572], ["Cl", "1a", 0.9011, 0.9268, 0.8212], ["Cl", "1a", 0.9942, 0.7914, 0.1598]], "relaxed_in": "r²SCAN+U+rVV10 (U = 2.5 eV on Fe)", "starting_structure": "a measured one from the Crystallography Open Database"}, "values": {"band_gap_eV": 3.29, "gap_type": "indirect", "valence_top_at": "zone-boundary point k = (0, 0.5, 0)", "conduction_bottom_at": "zone-boundary point k = (0, 0, 0.5)", "least_direct_gap_eV": 3.33, "least_direct_gap_at": "zone-boundary point k = (0, 0, 0.5)", "band_gap_with_spin_orbit_eV": 3.26, "sizes_of_the_largest_moments_within_atomic_spheres_μB": {"Fe": 3.9, "Cl": 0.19}}, "ground_state": {"method": "r²SCAN+U+rVV10", "program": "dft", "energy_above_hull_meV_per_atom": 18, "band_gap_eV": 2.54, "band_gap_with_spin_orbit_eV": 2.51, "magnetic_order": "ferrimagnetic"}, "notes_on_the_results": {"notes": ["Both edges belong to the spin of the negative moments.", "The gap with spin–orbit coupling is HSE06's, less the 0.03 eV that the coupling takes from the gap in r²SCAN+U+rVV10 on this structure.", "The remaining notes are on the crystal's structure and ground state.", "Its opposed Fe moments are equal, as in an antiferromagnet, and it counts as ferrimagnetic only because no symmetry relates their sites."]}, "run_times": {"this_property": ["HSE06 single point with band energies (18 atoms, 18 k-points, bands at 8 k-points, spin-polarised): 36 s on 32 vCPUs (AMD EPYC)."]}}